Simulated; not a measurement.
{"formula": "C22H30O4S2Si2", "space_group": "P-1", "property": "electric field gradients and quadrupole couplings", "method": {"name": "r²SCAN+rVV10", "program": "dft", "known_error": "In our tests on 74 crystals, 83 quadrupole couplings of various elements lay typically 10% from the measured ones, and within 25% four times in five, though small ones can be far off."}, "notes": ["The gradients are for atoms at rest. Vzz is the tensor's principal value of largest size. A coupling is the size of eQVzz/h, for the isotope's tabulated quadrupole moment Q (Stone, IAEA, INDC(NDS)-0833, 2021). A site's number counts its element's sites in the structure's order.", "Our tests had no ²H. Where water or a CH₃, NH₃ or NH₄ group turns, a measured coupling is an average, and can be far smaller.", "The remaining notes are on the crystal's structure and ground state.", "In a crystal of molecules, the gap in r²SCAN+rVV10 was typically 35 to 45% narrower than by G₀W₀ in our tests."], "caution": "The crystal's structure or ground state is in some doubt; see the notes after the results.", "structure": {"cell": {"a": 5.631, "b": 9.516, "c": 11.12, "alpha": 86.59, "beta": 82.04, "gamma": 86.68}, "sites": [["H", "2i", -0.083, 0.1806, 0.175], ["H", "2i", 0.0771, 0.0313, 0.7101], ["H", "2i", 0.0262, 0.3425, 0.4616], ["H", "2i", 0.1876, 0.5019, 0.0345], ["H", "2i", 0.0787, 0.8383, 0.1307], ["H", "2i", 0.2597, 0.6795, 0.8847], ["H", "2i", 0.3357, 0.7427, 0.7337], ["H", "2i", 0.2895, 0.4253, 0.3957], ["H", "2i", 0.2497, 0.2469, 0.367], ["H", "2i", 0.4063, 0.4975, 0.1356], ["H", "2i", 0.3295, 0.3399, 0.0776], ["H", "2i", 0.3818, 0.9125, 0.5691], ["H", "2i", 0.3414, 0.7222, 0.1001], ["H", "2i", 0.4338, 0.7043, 0.471], ["H", "2i", 0.3032, 0.8782, 0.0046], ["Si", "2i", 0.0196, 0.4082, 0.2408], ["C", "2i", 0.0396, 0.0165, 0.619], ["C", "2i", 0.1847, 0.7208, 0.8036], ["C", "2i", 0.1767, 0.9307, 0.4188], ["C", "2i", 0.158, 0.3505, 0.38], ["C", "2i", 0.1744, 0.4331, 0.7216], ["C", "2i", 0.2127, 0.949, 0.539], ["C", "2i", 0.2577, 0.4422, 0.1099], ["C", "2i", 0.2698, 0.8308, 0.0968], ["C", "2i", 0.328, 0.3444, 0.684], ["C", "2i", 0.3624, 0.856, 0.3375], ["C", "2i", 0.4876, 0.7405, 0.3767], ["O", "2i", 0.3156, 0.0987, 0.8544], ["O", "2i", 0.3383, 0.0733, 0.1829], ["S", "2i", 0.4308, 0.9284, 0.1849]], "relaxed_in": "r²SCAN+rVV10", "starting_structure": "a measured one from the Crystallography Open Database"}, "values": {"sites": {"H1": {"Vzz_1e21_V_per_m2": 2.82, "asymmetry": 0.04, "isotope": "2H", "quadrupole_coupling_size_MHz": 0.195, "highest_NQR_line_MHz": 0.148}, "H2": {"Vzz_1e21_V_per_m2": 2.81, "asymmetry": 0.08, "isotope": "2H", "quadrupole_coupling_size_MHz": 0.194, "highest_NQR_line_MHz": 0.15}, "H3": {"Vzz_1e21_V_per_m2": 2.88, "asymmetry": 0.02, "isotope": "2H", "quadrupole_coupling_size_MHz": 0.199, "highest_NQR_line_MHz": 0.151}, "H4": {"Vzz_1e21_V_per_m2": 2.9, "asymmetry": 0.03, "isotope": "2H", "quadrupole_coupling_size_MHz": 0.2, "highest_NQR_line_MHz": 0.152}, "H5": {"Vzz_1e21_V_per_m2": 2.68, "asymmetry": 0.05, "isotope": "2H", "quadrupole_coupling_size_MHz": 0.185, "highest_NQR_line_MHz": 0.141}, "H6": {"Vzz_1e21_V_per_m2": 2.91, "asymmetry": 0.02, "isotope": "2H", "quadrupole_coupling_size_MHz": 0.201, "highest_NQR_line_MHz": 0.152}, "H7": {"Vzz_1e21_V_per_m2": 2.92, "asymmetry": 0.03, "isotope": "2H", "quadrupole_coupling_size_MHz": 0.202, "highest_NQR_line_MHz": 0.153}, "H8": {"Vzz_1e21_V_per_m2": 2.85, "asymmetry": 0.02, "isotope": "2H", "quadrupole_coupling_size_MHz": 0.197, "highest_NQR_line_MHz": 0.149}, "H9": {"Vzz_1e21_V_per_m2": 2.83, "asymmetry": 0.03, "isotope": "2H", "quadrupole_coupling_size_MHz": 0.195, "highest_NQR_line_MHz": 0.148}, "H10": {"Vzz_1e21_V_per_m2": 2.85, "asymmetry": 0.04, "isotope": "2H", "quadrupole_coupling_size_MHz": 0.197, "highest_NQR_line_MHz": 0.15}, "H11": {"Vzz_1e21_V_per_m2": 2.81, "asymmetry": 0.02, "isotope": "2H", "quadrupole_coupling_size_MHz": 0.194, "highest_NQR_line_MHz": 0.147}, "H12": {"Vzz_1e21_V_per_m2": 2.86, "asymmetry": 0.06, "isotope": "2H", "quadrupole_coupling_size_MHz": 0.198, "highest_NQR_line_MHz": 0.151}, "H13": {"Vzz_1e21_V_per_m2": 2.81, "asymmetry": 0.04, "isotope": "2H", "quadrupole_coupling_size_MHz": 0.194, "highest_NQR_line_MHz": 0.148}, "H14": {"Vzz_1e21_V_per_m2": 2.75, "asymmetry": 0.07, "isotope": "2H", "quadrupole_coupling_size_MHz": 0.19, "highest_NQR_line_MHz": 0.146}, "H15": {"Vzz_1e21_V_per_m2": 2.7, "asymmetry": 0.05, "isotope": "2H", "quadrupole_coupling_size_MHz": 0.187, "highest_NQR_line_MHz": 0.142}, "Si": {"Vzz_1e21_V_per_m2": 4.1, "asymmetry": 0.13}, "C1": {"Vzz_1e21_V_per_m2": 3.07, "asymmetry": 0.16}, "C2": {"Vzz_1e21_V_per_m2": -0.83, "asymmetry": 0.35}, "C3": {"Vzz_1e21_V_per_m2": 2.27, "asymmetry": 0.73}, "C4": {"Vzz_1e21_V_per_m2": -0.9, "asymmetry": 0.23}, "C5": {"Vzz_1e21_V_per_m2": -3.83, "asymmetry": 0.43}, "C6": {"Vzz_1e21_V_per_m2": 2.73, "asymmetry": 0.23}, "C7": {"Vzz_1e21_V_per_m2": -0.97, "asymmetry": 0.16}, "C8": {"Vzz_1e21_V_per_m2": 2.22, "asymmetry": 0.14}, "C9": {"Vzz_1e21_V_per_m2": -2.7, "asymmetry": 0.1}, "C10": {"Vzz_1e21_V_per_m2": -1.87, "asymmetry": 0.17}, "C11": {"Vzz_1e21_V_per_m2": 2.49, "asymmetry": 0.44}, "O1": {"Vzz_1e21_V_per_m2": 12.1, "asymmetry": 0.14, "Vzz_axis": "towards a neighbouring S", "isotope": "17O", "quadrupole_coupling_size_MHz": 7.51, "highest_NQR_line_MHz": 2.25}, "O2": {"Vzz_1e21_V_per_m2": 12.0, "asymmetry": 0.12, "Vzz_axis": "towards a neighbouring S", "isotope": "17O", "quadrupole_coupling_size_MHz": 7.45, "highest_NQR_line_MHz": 2.23}, "S": {"Vzz_1e21_V_per_m2": -1.79, "asymmetry": 0.59, "isotope": "33S", "quadrupole_coupling_size_MHz": 3.01, "highest_NQR_line_MHz": 1.59}}}, "ground_state": {"method": "r²SCAN+rVV10", "program": "dft", "energy_above_hull_meV_per_atom": 332, "magnetic_order": "none"}, "notes_on_the_results": {"notes": ["By Löwdin's projections, O1's p orbital along the axis of Vzz holds 1.45 electrons, and the two across it 1.76 each on average; O2's p orbital along the axis of Vzz holds 1.45 electrons, and the two across it 1.76 each on average. These counts move charge from anions to cations, so they compare only between sites with like neighbours, and to about 0.03 electron. In our tests such counts followed large changes of a gradient, but not always those of about 10%.", "The remaining notes are on the crystal's structure and ground state.", "The crystal's relaxation moved far from the starting structure.", "Its volume ends 6% smaller and its cell's b ends 8% shorter than in the measured structure from which it began. The calculation leaves out thermal and zero-point expansion."]}, "run_times": {"this_property": ["r²SCAN+rVV10 single point with electric field gradients (60 atoms, 72 k-points): 37 s on 16 vCPUs (Intel Xeon).", "r²SCAN+rVV10 single point (60 atoms, 72 k-points): 44 s on 16 vCPUs (Intel Xeon).", "Together these used 22 vCPU-minutes."]}}